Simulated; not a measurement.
{"formula": "Zr4N3", "space_group": "I4/mmm", "property": "surface energy and work function", "of": {"face": "(1 0 1)", "terminations": ["Zr, with ZrN at 1.05 Å beneath it as cut", "ZrN, with ZrN at 1.00 Å and ZrN at 2.00 Å beneath it as cut"]}, "method": {"name": "r²SCAN on a slab", "program": "dft", "known_error": "In our r²SCAN tests, work functions were 0.2 eV too low on average and up to 0.7 (37 faces of 16 crystals), and five elements' mean surface energies within 21% of measurement; compounds' are untested."}, "notes": ["The surface stress is rough: in our test on one face of a metal, it went from 0.8 to 1.9 N/m with the mesh and the thickness.", "The cut breaks 42.3 Zr–Zr (3.17 to 3.34 Å) and 16.9 Zr–N (2.29 to 2.31 Å) bonds per nm², for the two new faces together.", "The slab's two sides differ, so its energy and stress are their means, and any pair of numbers is in the order of the terminations.", "The slab is bare and stoichiometric. A learned potential (PET-OMat) chose its cut and starting positions, from which r²SCAN relaxed it, with its middle held. A reconstruction may have been missed, and no other thickness was tried."], "caution": "The crystal's structure or ground state is in some doubt; see the notes after the results.", "values": {"mean_surface_energy_J_per_m2": 2.22, "work_function_eV": [2.83, 2.83], "mean_tensile_surface_stress_averaged_over_directions_N_per_m": 2.1, "outer_atoms_move_out_from_slab_middle_A": [{"Zr": -0.1}, {"Zr": -0.12, "N": -0.06}]}, "structure": {"cell": {"a": 4.579, "c": 9.251}, "sites": [["Zr", "4c", 0, 0.5, 0], ["Zr", "4e", 0, 0, 0.2371], ["N", "2a", 0, 0, 0], ["N", "4d", 0, 0.5, 0.25]], "relaxed_in": "r²SCAN", "starting_structure": "a calculated one from the Alexandria database", "slab": {"atoms": 28, "thickness_A": 16.4, "surface_cell": {"a": 4.58, "b": 5.65, "gamma": 113.9}}}, "ground_state": {"method": "r²SCAN", "program": "dft", "energy_above_hull_meV_per_atom": 30, "magnetic_order": "none"}, "notes_on_the_results": {"notes": ["Another cut of this face gives 2.25 J/m².", "The remaining notes are on the crystal's structure and ground state.", "Another structure of this formula, one from OQMD in space group C2/m, lies 28 meV per atom below the crystal."]}, "run_times": {"this_property": ["The learned potential PET-OMat, first guess at the structure, which DFT may not use (7 atoms): 10 s on 4 vCPUs (AMD EPYC).", "The learned potential PET-OMat, screening and relaxations of candidate slabs, 3 runs (at most 112 atoms): from 39 s (1 face) to 2.9 min (12 faces) on 16 vCPUs (AMD EPYC), summing to 4.4 min.", "r²SCAN relaxation in a fixed cell, 4 runs (cell with vacuum): from 13 s (21 atoms, 64 k-points, 5 steps) to 2.9 min (56 atoms, 32 k-points, 6 steps) on 16 vCPUs, summing to 4.2 min.", "r²SCAN single point, 6 runs: from 13 s (21 atoms, 144 k-points, cell with vacuum) to 65 s (28 atoms, 144 k-points, cell with vacuum) on 16 vCPUs, summing to 3.4 min.", "r²SCAN single point, 2 runs (7 atoms): 54 s (2,160 k-points) and 58 s (2,304 k-points) on 4 vCPUs (Intel Xeon).", "Together these used 3.3 vCPU-hours.", "These runs were for 4 cuts of its faces together."]}}